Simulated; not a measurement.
{"formula": "Co2Ge", "space_group": "P6_3/mmc", "property": "phonon-limited electrical resistivity", "method": {"name": "An attempt at harmonic phonons and their coupling to the electrons by linear response in r²SCAN, without spin–orbit coupling", "program": "dft", "known_error": "In our tests, several metals that have been made had an imaginary phonon in PBEsol, and of the 48 that didn't, three had one in r²SCAN."}, "notes": ["The run wasn't on the structure given, but on the one to which it relaxes again in r²SCAN without moments.", "The remaining notes are on the crystal's structure and ground state.", "A real form can lie above another if it is made at high pressure or temperature. DFT can also misrank two forms, as r²SCAN puts rutile above anatase, and hcp Co above bcc.", "r²SCAN puts the magnetic metals Cr, Fe and Co too low in energy beside many of their compounds, so one that has been made can seem unstable, most of all where that element is among its competing phases.", "r²SCAN can give a metal moments that are too large, or that the real one lacks, and can choose the wrong order."], "caution": "The crystal's structure or ground state is in some doubt; see the notes after the results.", "values": {"resistivity_300K_microohm_cm": null}, "structure": {"cell": {"a": 4.034, "c": 4.901}, "sites": [["Co", "2a", 0, 0, 0], ["Co", "2c", "1/3", "2/3", 0.25], ["Ge", "2d", "1/3", "2/3", 0.75]], "relaxed_in": "r²SCAN", "starting_structure": "a calculated one from the Materials Project"}, "ground_state": {"method": "r²SCAN", "program": "dft", "energy_above_hull_meV_per_atom": 138, "magnetic_order": "antiferromagnetic"}, "notes_on_the_results": {"notes": ["No value is given. The ground state has moments, which a run in PBEsol didn't keep, and this calculation is of the crystal without them.", "In r²SCAN it has an imaginary harmonic phonon, of 8.4i meV at q = (0.33, 0, 0) in the reciprocal axes of the cell that is given. The crystal may distort, or be held by its atoms' own motion, or the functional may be wrong. In that phonon, Co has 77% of the atoms' mean square displacement and Ge 23%. That displacement is 75% along c and 25% in the plane of a and b. Of the mean square motion between Co and its nearest neighbours (Co and Ge), 15% is along the bonds and the rest across them. The run stops at the first phonon past about 2.5i meV, so any that it hadn't reached may be more strongly imaginary.", "The remaining notes are on the crystal's structure and ground state.", "Another structure of this formula, one from the Materials Project in space group Pnma, lies 56 meV per atom below the crystal.", "In its magnetic order, a distortion strains the crystal by up to 1.3% and shifts atoms by up to 0.09 Å, which is averaged out in the structure that is given."]}, "run_times": {"this_property": ["r²SCAN single point, 2 runs (6 atoms): 5 s (180 k-points) and 9 s (1,690 k-points) on 4 vCPUs (AMD EPYC).", "r²SCAN relaxation (6 atoms, 648 k-points, 6 steps): 12 s on 4 vCPUs (AMD EPYC).", "r²SCAN DFPT electron–phonon coupling with its ground state, Boltzmann resistivity and Eliashberg equations, stopped early after an imaginary phonon (6 atoms, 9×9×9 k-mesh, 3×3×3 q-mesh): 13 min on 60 vCPUs (Intel Xeon).", "Together these used 13 vCPU-hours."]}}